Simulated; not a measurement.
{"formula": "V12O29", "space_group": "P-1", "property": "a calculation that gave no result", "of": {"calculation": "the electrons' response", "settings": {"functional": "hse06"}}, "method": {"name": "the electrons' response in HSE06, for the crystal as relaxed in r²SCAN+U (U = 1 eV on V)", "program": "dft"}, "notes": ["The remaining notes are on the crystal's structure and ground state.", "r²SCAN+U can choose the wrong magnetic order, or give one to a crystal that really has none.", "A U can give moments to a compound with one d electron that really has none, as it does the metal SrVO₃, and VO₂, whose ions really pair.", "With a U, an order of the d orbitals can distort a crystal far more than it really does."], "structure": {"cell": {"a": 7.184, "b": 10.15, "c": 14.14, "alpha": 78.09, "beta": 82.69, "gamma": 89.99}, "sites": [["V", "2i", 0.0411, 0.3584, 0.3311], ["V", "2i", 0.054, 0.0367, 0.2848], ["V", "2i", 0.0995, 0.2914, 0.1076], ["V", "2i", 0.1603, 0.472, 0.8574], ["V", "2i", 0.1747, 0.1534, 0.7996], ["V", "2i", 0.2187, 0.4063, 0.6262], ["V", "2i", 0.2803, 0.588, 0.3798], ["V", "2i", 0.3252, 0.8474, 0.2008], ["V", "2i", 0.3386, 0.533, 0.1435], ["V", "2i", 0.4026, 0.7123, 0.8906], ["V", "2i", 0.4457, 0.9632, 0.7157], ["V", "2i", 0.4571, 0.6428, 0.6682], ["O", "2i", 0.0075, 0.2722, 0.4368], ["O", "2i", 0.0259, 0.0007, 0.3979], ["O", "2i", 0.0345, 0.5454, 0.3579], ["O", "2i", 0.062, 0.2259, 0.2558], ["O", "2i", 0.0667, 0.8667, 0.2376], ["O", "2i", 0.0907, 0.4897, 0.1685], ["O", "2i", 0.1011, 0.1395, 0.0985], ["O", "2i", 0.132, 0.3782, 0.969], ["O", "2i", 0.1454, 0.1104, 0.9127], ["O", "2i", 0.1466, 0.6542, 0.8851], ["O", "2i", 0.1824, 0.3351, 0.7762], ["O", "2i", 0.1866, 0.9814, 0.7495], ["O", "2i", 0.2002, 0.5928, 0.6995], ["O", "2i", 0.2218, 0.2557, 0.6134], ["O", "2i", 0.2495, 0.5025, 0.5016], ["O", "2i", 0.2794, 0.7427, 0.3834], ["O", "2i", 0.2978, 0.4039, 0.309], ["O", "2i", 0.312, 0.019, 0.2502], ["O", "2i", 0.3225, 0.6626, 0.2199], ["O", "2i", 0.3402, 0.3453, 0.1135], ["O", "2i", 0.3525, 0.8917, 0.0879], ["O", "2i", 0.3659, 0.6225, 0.0325], ["O", "2i", 0.4001, 0.8656, 0.8983], ["O", "2i", 0.4244, 0.5159, 0.8342], ["O", "2i", 0.4347, 0.1327, 0.763], ["O", "2i", 0.4401, 0.7752, 0.7421], ["O", "2i", 0.4634, 0.4551, 0.6419], ["O", "2i", 0.4743, 0.0009, 0.6026], ["O", "2i", 0.4765, 0.7275, 0.5621]], "relaxed_in": "r²SCAN+U (U = 1 eV on V)", "starting_structure": "a calculated one from the Materials Project"}, "ground_state": {"method": "r²SCAN+U", "program": "dft", "energy_above_hull_meV_per_atom": 29, "magnetic_order": "ferromagnetic"}, "notes_on_the_results": {"notes": ["It was stopped before it finished.", "The remaining notes are on the crystal's structure and ground state.", "The crystal's relaxation began in space group C2/m with 41 atoms in the primitive cell, and didn't keep that symmetry."]}, "run_times": {"this_calculation": ["HSE06 single point, unfinished (82 atoms, 12 k-points, spin-polarised): 7.5 h on 16 vCPUs (Intel Xeon)."]}}